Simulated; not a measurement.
{"formula": "Tl2InPaCl8", "space_group": "P2/m", "property": "relaxed structure and formation energy", "method": {"name": "r²SCAN+rVV10", "program": "dft", "known_error": "On compounds of Pa to Cm in our tests, with or without rVV10, it missed over 50 measured formation enthalpies by 0.07 to 0.08 eV per atom and 147 volumes by 2.2% on average. Its competing phases and elements may have used any of our builds. Put on one zero, their energies agreed within 0.13 meV per atom in nine of ten, but about one magnetic run in fifty ended in another state."}, "notes": ["The values with spin–orbit coupling rest on a further run, with no atom moved. All the others leave it out. With Pa to Cm we haven't tested the coupling's effect on the formation energy against measurement, and it can differ much between functionals and between programs.", "The hull is built from a list of measured and predicted phases of these elements, in the same method. Most of those were relaxed by a learned potential and then loosely by DFT, which in a few left the potential's cell as it was.", "In our tests the cohesive energies of Th to Cm missed by up to 1 eV per atom.", "Without spin–orbit coupling, which lowers free atoms of Tl, Pb, Bi and Po, the cohesive energy is too high.", "A label such as Cl1 counts that element's sites, in the structure's order.", "Our list of phases has no other structure of this formula, so none was compared.", "Few compounds of Pa have been made, so a missing competing phase is likelier than usual.", "Protactinium has no stable isotope, so this crystal is radioactive.", "Where empty 5f levels set the gap, that in r²SCAN+rVV10 can be far narrower than a hybrid functional's, and we haven't tested it against measurement.", "With spin–orbit coupling a gap in r²SCAN+rVV10 is usually too narrow, so it needn't be nearer the real one than the gap without."], "caution": "Some of these results are doubtful; see the notes after them.", "structure": {"cell": {"a": 7.411, "b": 9.556, "c": 5.759, "beta": 106.54}, "sites": [["Tl", "2i", 0, 0.2247, 0], ["In", "1g", 0.5, 0, 0.5], ["Pa", "1h", 0.5, 0.5, 0.5], ["Cl", "2m", 0.2542, 0, -0.0334], ["Cl", "2n", 0.2904, 0.5, 0.0676], ["Cl", "4o", 0.2854, 0.3015, 0.5678]], "relaxed_in": "r²SCAN+rVV10", "before_relaxation": {"source": "a calculated one from the Alexandria database", "space_group": "P2/m", "cell": {"a": 7.093, "b": 9.466, "c": 7.16, "beta": 92.51}, "sites": [["Tl", "2i", 0, 0.2293, 0], ["In", "1g", 0.5, 0, 0.5], ["Pa", "1h", 0.5, 0.5, 0.5], ["Cl", "2m", 0.2188, 0, 0.1759], ["Cl", "2n", 0.3062, 0.5, 0.1917], ["Cl", "4o", 0.2876, 0.3041, 0.6246]]}}, "values": {"formation_energy_eV_per_atom": -1.614, "energy_above_hull_meV_per_atom": 100, "cohesive_energy_eV_per_atom": 3.67, "band_gap_eV": 0.95, "gap_is_direct": true, "least_direct_gap_eV": 0.95, "density_g_per_cm3": 4.41, "volume_Å3_per_atom": 32.58, "magnetic_order": "none", "formation_energy_with_spin_orbit_eV_per_atom": -1.591, "band_gap_with_spin_orbit_eV": 0.84, "least_direct_gap_with_spin_orbit_eV": 0.85, "dimensions_of_bonding": 2, "is_polar": false, "nearest_neighbours_Å": {"Pa–Cl": 2.53, "Tl–Cl": 2.9, "In–Cl": 3.09}, "neighbours": {"Tl": "6 Cl (2 at 2.90, 2 at 3.35 and 2 at 3.43 Å, the nearest two 84° apart) [2 more Cl at 3.77 Å]", "In": "8 Cl (2 at 3.09, 4 at 3.37 and 2 at 3.65 Å)", "Pa": "6 Cl (2 at 2.53 and 4 at 2.58 Å) [PaCl₆ octahedron, angles 85 to 95°]", "Cl1": "2 Tl at 2.90 Å and 2 In at 3.09 and 3.65 Å", "Cl2": "1 Pa at 2.53 Å and 2 Tl at 3.35 Å", "Cl3": "1 Pa at 2.58 Å, 1 In at 3.37 Å and 1 Tl at 3.43 Å"}, "lowest_mixture_of_other_formulas": [{"formula": "Tl3InCl6", "space_group": "P4_2/m", "share_of_atoms": 0.347, "formation_energy_eV_per_atom": -1.358, "structure_is_by_analogy": true}, {"formula": "Tl2PaCl6", "space_group": "P2_1/c", "share_of_atoms": 0.281, "formation_energy_eV_per_atom": -1.845, "structure_is_from": "Alexandria"}, {"formula": "PaCl4", "space_group": "I4_1/a", "share_of_atoms": 0.26, "formation_energy_eV_per_atom": -2.297, "structure_is_by_analogy": true}, {"formula": "In7Cl9", "space_group": "Pa-3", "share_of_atoms": 0.111, "formation_energy_eV_per_atom": -1.137, "structure_is_from": "the Materials Project"}], "energy_above_that_mixture_meV_per_atom": 100}, "notes_on_the_results": {"notes": ["DFT reaches this structure both by itself and after a learned potential has taken the relaxation's first steps. No distortion of lower symmetry was looked for, except any that an order of spins or orbitals brings, so the crystal may be unstable against one.", "The crystal's relaxation moved far from the starting structure.", "Through its 6 Cl, Tl shares edges with 2 Tl, 2 In and 2 Pa, and corners with 2 In. Through its 8 Cl, In shares edges with 4 Tl, 2 In and 2 Pa, and corners with 4 Tl. Through its 6 Cl, Pa shares edges with 4 Tl and 2 In.", "The strongest bonds, judged by their lengths, form layers, and the shortest contact between those is Cl–Cl at 3.41 Å.", "The formation energy is relative to hcp Tl, fcc In, tetragonal Pa and Cl₂ molecules.", "The PaCl₄ in the mixture lies 2 meV per atom below a measured form, which is in space group I4_1/amd (COD 4031206).", "No moments survive from a start with parallel spins.", "The band gap is direct, at the zone-boundary point k = (0.5, 0.5, −0.5). The conduction bands are as low at the zone-boundary point k = (0.5, 0, −0.5), to within 0.01 eV. Here k is in the reciprocal axes of the conventional cell.", "Spin–orbit coupling changes the gap by at most a third, and on average narrows the direct gaps by under a third of the least one, so the bands are taken not to be inverted by it."]}, "run_times": {"relaxation_and_ground_state": ["The learned potential PET-MAD, first guess at the structure, which DFT may not use (12 atoms): 15 s on 4 vCPUs (AMD EPYC).", "r²SCAN+rVV10 single point, 3 runs (12 atoms): from 13 s (24 k-points, spin-polarised) to 16 s (40 k-points) on 4 vCPUs, summing to 44 s.", "r²SCAN+rVV10 single point, 3 runs (12 atoms, 96 k-points): 5 to 11 s each on 16 vCPUs, summing to 22 s.", "r²SCAN+rVV10 relaxation, 7 runs (12 atoms): from 7 s (48 k-points, 2 steps) to 21 s (40 k-points, 11 steps) on 16 vCPUs, summing to 88 s.", "r²SCAN+rVV10 single point with band energies, 2 runs (12 atoms, 60 k-points): 7 s (bands at 29 k-points) and 15 s (bands at 123 k-points) on 16 vCPUs.", "r²SCAN+rVV10+SOC single point with band energies, 2 runs (12 atoms, 40 k-points): 9 s (bands at 12 k-points) and 14 s (with a search for the band edges over many further k-points) on 16 vCPUs (AMD EPYC).", "Together these used 45 vCPU-minutes."]}}